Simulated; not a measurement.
{"formula": "Ta2Ni3B2", "space_group": "Cmmm", "property": "relaxed structure and formation energy", "method": {"name": "r²SCAN", "program": "dft", "known_error": "On alloys and other crystals with few anions or none in our tests, it missed measured formation enthalpies by 0.05 eV per atom and volumes by 1.5% on average. Its competing phases and elements may have used any of our builds. Put on one zero, their energies agreed within 0.13 meV per atom in nine of ten, but about one magnetic run in fifty ended in another state."}, "notes": ["A learned potential took the relaxation's first steps, and DFT finished it. No distortion of lower symmetry was looked for, except any that an order of spins or orbitals brings, so the crystal may be unstable against one.", "The values with spin–orbit coupling rest on a further run, with no atom moved. All the others leave it out.", "The hull is built from a list of measured and predicted phases of these elements, in the same method. Most of those were relaxed by a learned potential and then loosely by DFT, which in a few left the potential's cell as it was.", "In our tests the cohesive energies of 22 transition metals missed by 0.4 eV per atom on average, and a compound carries its elements' errors in proportion.", "The states at the Fermi level are averaged over about 0.1 eV.", "A label such as Ni1 counts that element's sites, in the structure's order.", "The formation energy is relative to bcc Ta, ferromagnetic fcc Ni and α-rhombohedral B.", "Our list of phases has no other structure of this formula, so none was compared."], "values": {"formation_energy_eV_per_atom": -0.482, "energy_above_hull_meV_per_atom": 111, "cohesive_energy_eV_per_atom": 6.52, "band_gap_eV": 0.0, "states_at_fermi_level_per_eV_per_atom": 0.43, "unenhanced_sommerfeld_coefficient_mJ_per_K2_per_mol_of_atoms": 1.01, "density_g_per_cm3": 12.09, "volume_Å3_per_atom": 10.98, "magnetic_order": "none", "formation_energy_with_spin_orbit_eV_per_atom": -0.484, "band_gap_with_spin_orbit_eV": 0.0, "states_at_fermi_level_with_spin_orbit_per_eV_per_atom": 0.43, "dimensions_of_bonding": 3, "is_polar": false, "nearest_neighbours_Å": {"B–B": 1.78, "Ni–B": 2.22, "Ni–Ni": 2.37, "Ta–B": 2.38}, "neighbours": {"Ta": "6 B (4 at 2.38 and 2 at 2.40 Å), 5 Ni (1 at 2.58 and 4 at 2.63 Å) and 6 Ta (2 at 3.01, 2 at 3.03 and 2 at 3.26 Å)", "Ni1": "8 Ni at 2.52 Å and 2 Ta at 2.58 Å", "Ni2": "1 B at 2.22 Å, 5 Ni (1 at 2.37 and 4 at 2.52 Å) and 4 Ta at 2.63 Å", "B": "2 B at 1.78 Å (117° apart), 1 Ni at 2.22 Å and 6 Ta (4 at 2.38 and 2 at 2.40 Å)"}, "lowest_mixture_of_other_formulas": [{"formula": "TaNiB", "space_group": "Pnma", "share_of_atoms": 0.745, "formation_energy_eV_per_atom": -0.67, "structure_is_from": "our own calculations"}, {"formula": "Ta3Ni20B6", "space_group": "Fm-3m", "share_of_atoms": 0.18, "formation_energy_eV_per_atom": -0.379, "structure_is_from": "the Materials Project"}, {"formula": "TaNi3", "space_group": "I4/mmm", "share_of_atoms": 0.074, "formation_energy_eV_per_atom": -0.341, "structure_is_from": "the Materials Project"}], "energy_above_that_mixture_meV_per_atom": 111}, "structure": {"cell": {"a": 3.033, "b": 15.52, "c": 3.264}, "sites": [["Ta", "4i", 0, 0.1664, 0], ["Ni", "2a", 0, 0, 0], ["Ni", "4j", 0, 0.4235, 0.5], ["B", "4j", 0, 0.2802, 0.5]], "relaxed_in": "r²SCAN", "before_relaxation": {"source": "a calculated one from the Alexandria database", "space_group": "Cmmm", "cell": {"a": 3.054, "b": 15.684, "c": 3.287}, "sites": [["Ta", "4i", 0, 0.1668, 0], ["Ni", "2a", 0, 0, 0], ["Ni", "4j", 0, 0.423, 0.5], ["B", "4j", 0, 0.2797, 0.5]]}}, "notes_on_the_results": {"notes": ["No lower state came from starting with parallel or opposed spins."]}, "run_times": {"relaxation_and_ground_state": ["The learned potential PET-OMat, first guess at the structure, which DFT may not use (7 atoms): 9 s on 4 vCPUs (Intel Xeon).", "r²SCAN single point, 8 runs: from 9 s (7 atoms, 432 k-points, light settings) to 38 s (14 atoms, 216 k-points, spin-polarised, light settings) on 4 vCPUs (AMD EPYC), summing to 2.2 min.", "r²SCAN single point, 3 runs (14 atoms, spin-polarised, light settings): from 10 s (240 k-points) to 13 s (216 k-points) on 16 vCPUs (AMD EPYC), summing to 33 s.", "r²SCAN relaxation (7 atoms, 480 k-points, 6 steps): 21 s on 4 vCPUs (AMD EPYC).", "r²SCAN single point with band energies (7 atoms, 640 k-points, bands at 429 k-points): 6 s on 16 vCPUs (AMD EPYC).", "r²SCAN single point with density of states (7 atoms, 240 k-points, 1,920-point k-mesh for the density of states): 15 s on 4 vCPUs (AMD EPYC).", "r²SCAN+SOC single point with density of states (7 atoms, 240 k-points, 1,920-point k-mesh for the density of states): 18 s on 16 vCPUs (AMD EPYC).", "Together these used 27 vCPU-minutes."]}}